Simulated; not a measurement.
{"formula": "VN3S2Cl2", "space_group": "P-1", "property": "band gap under pressure", "method": {"name": "r²SCAN+rVV10, from cells of slightly less and more volume with the shape and atoms relaxed, at 0 K", "program": "dft", "known_error": "In our tests of r²SCAN on nine mostly stiff crystals without moments, the gap's dE/d ln V was on average 1.0 eV from the measured one and its dE/dP 7 meV per GPa, though a soft crystal's error per GPa can be many times that."}, "notes": ["Its molecules, chains or layers are only weakly bound to one another, so the modulus, and any slope per GPa, is rough."], "caution": "Some of these results are doubtful; see the notes after them.", "structure": {"cell": {"a": 5.635, "b": 6.852, "c": 7.698, "alpha": 95.36, "beta": 98.79, "gamma": 96.97}, "sites": [["V", "2i", 0.2362, 0.1533, 0.4793], ["N", "2i", 0.0113, 0.741, 0.928], ["N", "2i", 0.0663, 0.9232, 0.6441], ["N", "2i", 0.3426, 0.3051, 0.3365], ["S", "2i", 0.1845, 0.879, 0.8341], ["S", "2i", 0.26, 0.3641, 0.1457], ["Cl", "2i", 0.1826, 0.3814, 0.6927], ["Cl", "2i", 0.3788, 0.8718, 0.3272]], "relaxed_in": "r²SCAN+rVV10", "starting_structure": "a measured one from the Crystallography Open Database"}, "values": {"gap_slope_with_pressure_meV_per_GPa": -80.2, "gap_slope_with_log_volume_eV": 1.36, "least_direct_gap_slope_with_log_volume_eV": 0.94, "hydrostatic_bulk_modulus_GPa": 16.9}, "ground_state": {"method": "r²SCAN+rVV10", "program": "dft", "energy_above_hull_meV_per_atom": 322, "band_gap_eV": 0.8, "magnetic_order": "none"}, "notes_on_the_results": {"notes": ["With 2% less and more volume (steps of 0.02 in ln V), and the shape and atoms relaxed, the pressure changes by +0.37 and −0.31 GPa, which is a bulk modulus of 16.9 GPa. Each 1% of volume changes a by 0.18%, b by 0.50% and c by 0.34%, and the angles too.", "The r²SCAN+rVV10 gap changes by −28 meV when squeezed and by +27 meV when stretched, so dE/d ln V is 1.36 eV and dE/dP is −80.2 meV per GPa.", "The least direct gap changes by −19 meV when squeezed and by +18 meV when stretched, so its dE/d ln V is 0.94 eV and its dE/dP is −55.9 meV per GPa.", "A slope of under 1 eV in the volume is within the method's error, so even its sign is unsure.", "The remaining notes are on the crystal's structure and ground state.", "At its size, the gap in r²SCAN+rVV10 is typically 20 to 40% too narrow, by our tests, and can be under half the real one."]}, "run_times": {"this_property": ["r²SCAN+rVV10 relaxation in a fixed cell, 11 runs (16 atoms, 144 k-points): from 11 s (1 step) to 63 s (7 steps) on 16 vCPUs, summing to 6.3 min.", "r²SCAN+rVV10 single point with band energies, 3 runs (16 atoms, bands at 83 k-points): from 15 s (90 k-points) to 27 s (80 k-points) on 16 vCPUs (Intel Xeon), summing to 59 s.", "Together these used 2.0 vCPU-hours."]}}